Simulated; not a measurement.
{"formula": "Pr2Mn2O3Se2", "space_group": "I4/mmm", "property": "lattice thermal conductivity", "of": {"temperature_K": 300}, "method": {"name": "the phonons' Boltzmann equation with three-phonon, four-phonon and isotope scattering but none by spins, and wave-like tunnelling between branches, on forces from r²SCAN", "program": "Our DFT code, phono3py 4.13 and FourPhonon 1.3, with our own scripts for the force constants", "known_error": "In our test of r²SCAN near 300 K on 7 crystals with such strongly damped phonons, it was typically a factor of 1.4 from the measured value, and mostly too low. None of those was a metal or a magnet, or held hydrogen."}, "notes": ["The crystal is taken as perfectly ordered, and any mixing of its elements on one kind of site, as in a solid solution, would usually lower the conductivity, and greatly if their masses differ widely.", "The conductivity is a mean over directions, for the perfect lattice as it is at 0 K, whether or not that survives to this temperature.", "The force constants were fitted to the forces in 86 randomly displaced supercells, with Born charges found by perturbation theory in our DFT code with PBEsol+U, on the crystal as relaxed in that, with a U of 3.9 eV on Mn.", "The forces are those of the antiferromagnetic state that was calculated, at 0 K. Heat that the spins carry is left out, and so is their scattering of phonons. That scattering would lower the lattice's part, above all where the spins are disordered. In our test at 300 K, MnF₂, MnO and MnTe, and NiO and Fe₂O₃ with a U, came out at 0.7 to 1.4 times their measured conductivities, but Cr₂O₃ at 3.4 times.", "The strongest bonds set the cubic forces' share, which says little of a loosely held atom.", "The carriers' medians are weighted by the heat that each mode carries, and that of the free path needn't be the product of the other two. These medians follow whichever modes still carry the heat, so more scattering can raise them.", "The carriers' speed along a direction is only its part that way, and the figures that name no direction are of the mean.", "Branches are counted from the lowest at each wavevector.", "The phonons' mesh has 1,014 wavevectors, and a listed mode's share of the heat is that of all its equivalent wavevectors together. The modes nearest Γ also stand for the longer waves that the mesh misses, so their shares, and those of the lowest frequencies, depend on the mesh. The four-phonon rates are sampled at random, so the lifetime and share of a mode that is scattered mostly that way can be far off.", "Tunnelling between branches is in the conductivity, and is left out of the shares of the heat and of the medians.", "The 4f levels of Pr, which scatter phonons and hold heat in a real crystal, are left out.", "An element's sites are numbered in the order in which the structure lists them.", "The heat capacity and the diffusivity too are the vibrations' alone.", "Wavevectors q are in the reciprocal axes of the conventional cell.", "Our tests of these vibrations against measurement had no crystal with a partly filled 4f shell in the core.", "The remaining notes are on the crystal's structure and ground state.", "Pr is calculated as trivalent, with its 4f electrons held in the core, so their moment and levels are left out. Its PAW file is pslibrary's, regenerated with an added f projector that was set by agreement with VASP.", "Pr's filled 4f level can really lie above the anions' bands, and narrow the gap greatly.", "r²SCAN can choose the wrong magnetic order, or give one to a crystal that really has none."], "caution": "Some of these results are doubtful; see the notes after them.", "structure": {"cell": {"a": 4.085, "c": 19.135}, "sites": [["Pr", "4e", 0, 0, 0.1874], ["Mn", "4c", 0, 0.5, 0], ["O", "2a", 0, 0, 0], ["O", "4d", 0, 0.5, 0.25], ["Se", "4e", 0, 0, 0.4001]], "relaxed_in": "r²SCAN", "starting_structure": "a calculated one from the Materials Project"}, "values": {"conductivity_W_per_m_K": 2.2, "conductivity_by_axis_W_per_m_K": {"a": 2.9, "b": 2.9, "c": 0.63}, "isotopically_pure_conductivity_W_per_m_K": 2.2, "conductivity_in_100_nm_grains_W_per_m_K": 1.9, "conductivity_by_axis_within_one_100_nm_grain_W_per_m_K": {"a": 2.6, "b": 2.6, "c": 0.56}, "frequency_below_which_heat_is_carried_in_100_nm_grains_cm-1": {"50%": 161, "90%": 415}, "percent_of_heat_by_the_lowest_three_branches_in_100_nm_grains": 24, "lattice_thermal_diffusivity_mm2_per_s": 1.0, "isochoric_heat_capacity_MJ_per_m3_K": 2.07, "heat_carriers": {"median_free_path_nm": 3.6, "median_speed_km_per_s": 2.7, "median_lifetime_ps": 1.2, "percent_of_heat_capacity_that_carries_half_the_heat": 5.9}, "heat_carriers_along_the_best_direction": {"median_speed_km_per_s": 2.2, "median_lifetime_ps": 1.1, "percent_of_heat_capacity_that_carries_half_the_heat": 3.1}, "heat_carriers_along_the_worst_direction": {"median_speed_km_per_s": 1.3, "median_lifetime_ps": 4.6, "percent_of_heat_capacity_that_carries_half_the_heat": 0.32}, "frequency_below_which_heat_is_carried_cm-1": {"50%": 109, "90%": 411}, "percent_of_heat_by_frequency_cm-1": {"0 to 50": 28, "50 to 100": 19, "100 to 150": 7, "150 to 200": 6, "200 to 250": 3, "250 to 300": 1, "300 to 350": 6, "350 to 400": 16, "400 to 450": 9, "over 450": 4}, "percent_of_heat_by_branch": {"1": 7, "2": 20, "3": 5, "4": 4, "5": 5, "6": 5, "7 to 27": 53}, "modes_that_carry_the_most_heat": [{"branch": 2, "at": "q = (1/13, 0, 0)", "equivalent_wavevectors": 4, "frequency_cm-1": 20, "speed_km_per_s": 3.1, "lifetime_ps": 82, "percent_of_heat": 8.1}, {"branch": 2, "at": "q = (1/13, 0, 1/3)", "equivalent_wavevectors": 8, "frequency_cm-1": 24, "speed_km_per_s": 2.9, "lifetime_ps": 18, "percent_of_heat": 2.5}, {"branch": 2, "at": "q = (2/13, 0, 0)", "equivalent_wavevectors": 4, "frequency_cm-1": 39, "speed_km_per_s": 2.9, "lifetime_ps": 22, "percent_of_heat": 1.4}, {"branch": 2, "at": "q = (2/13, 0, 1/3)", "equivalent_wavevectors": 8, "frequency_cm-1": 41, "speed_km_per_s": 2.9, "lifetime_ps": 10, "percent_of_heat": 1.1}, {"branch": 2, "at": "q = (1/13, 1/13, 0)", "equivalent_wavevectors": 4, "frequency_cm-1": 26, "speed_km_per_s": 2.8, "lifetime_ps": 14, "percent_of_heat": 1.0}, {"branch": 2, "at": "q = (2/13, 1/13, 0)", "equivalent_wavevectors": 8, "frequency_cm-1": 41, "speed_km_per_s": 2.8, "lifetime_ps": 8.7, "percent_of_heat": 0.9}, {"branch": 1, "at": "q = (1/13, 0, 1/3)", "equivalent_wavevectors": 8, "frequency_cm-1": 21, "speed_km_per_s": 2.3, "lifetime_ps": 9.6, "percent_of_heat": 0.9}, {"branch": 6, "at": "q = (2/13, 1/13, 1/3)", "equivalent_wavevectors": 16, "frequency_cm-1": 71, "speed_km_per_s": 3.5, "lifetime_ps": 2.6, "percent_of_heat": 0.8}], "heat_capacity_weighted_anharmonic_linewidth_percent_of_frequency": 7.8, "cubic_forces_at_classical_thermal_displacements_percent_of_harmonic": 17, "four_phonon_percent_of_heat_carrying_phonons_scattering": 17, "tunnelling_percent_of_conductivity": 12}, "ground_state": {"method": "r²SCAN", "program": "our DFT code", "energy_above_hull_meV_per_atom": 0, "magnetic_order_without_4f_moments": "antiferromagnetic"}, "notes_on_the_results": {"notes": ["The conductivity would be 34% higher without four-phonon scattering, and 2% lower in the relaxation-time approximation.", "Our own correction for the longest sound waves, which phono3py's mesh samples poorly, gives 7% of the conductivity.", "The grains' walls are taken to scatter every phonon. The conductivity in grains includes 0.25 W/(m K) of tunnelling, which was calculated again with the walls' scattering added to the modes' widths. The values by axis within one grain include tunnelling.", "Tunnelling isn't calculated again for the mean values without four-phonon scattering and with one isotope of each element, but is held at 0.25 W/(m K).", "By the fitted force constants, the lowest optical mode at Γ is 57 cm⁻¹, moving the atoms mostly along c, with 100% of its kinetic energy on Mn; and the lowest mode of the waves that double the cell, at q = (1/2, 0, 1/2), is 31 cm⁻¹, with 35% of its kinetic energy on Mn, 29% on Se, 25% on O (24% on O1) and 10% on Pr. Under 40 cm⁻¹ the fit can be off by tens of cm⁻¹, and can hide a weak instability. A mode can be low because its atoms are heavy, so these shares needn't show which atom is held most loosely.", "At 300 K its phonons are strongly damped. Heat then also shifts their frequencies, which is left out, and can change the value by a third or more.", "A separate calculation of its harmonic spectrum, by frozen waves, found no imaginary mode at its own wavevectors.", "The remaining notes are on the crystal's structure and ground state.", "Without a U, the gap in r²SCAN of a compound with moments on an open d shell can be several times too narrow."]}, "run_times": {"this_property": ["Drawing of randomly displaced supercells: 1 s on 4 vCPUs (AMD EPYC).", "Our DFT code, r²SCAN single point, 90 runs (spin-polarised): from 11 s (27 atoms, 12 k-points) to 59 s (45 atoms, 3×3×3 k-mesh) on 16 vCPUs (AMD EPYC), summing to 30 min.", "Our DFT code, PBEsol+U single point, 2 runs (9 atoms, spin-polarised): 5 s (64 k-points) and 22 s (243 k-points) on 4 vCPUs (AMD EPYC).", "Our DFT code, PBEsol+U relaxation (9 atoms, 64 k-points, spin-polarised, 6 steps): 39 s on 4 vCPUs (AMD EPYC).", "Our DFT code, PBEsol+U single point with band energies (9 atoms, 243 k-points, bands at 94 k-points, spin-polarised): 9 s on 16 vCPUs (AMD EPYC).", "Our DFT code, PBEsol+U single point with band energies, 2 runs (9 atoms, 243 k-points, spin-polarised): 28 s (bands at 34 k-points) and 29 s (bands at 30 k-points) on 4 vCPUs (AMD EPYC).", "Our DFT code, PBEsol+U DFPT permittivity and Born charges with their ground state (9 atoms, 100 k-points, 240-point k-mesh for the field's response in a reduced basis, 400-point k-mesh for the sum of the electric susceptibility, spin-polarised): 4.2 min on 16 vCPUs (AMD EPYC).", "phono3py and FourPhonon, phonon Boltzmann transport with three-phonon scattering and randomly sampled four-phonon processes, after a fit of force constants to given forces (9 atoms, 1,014 three-phonon q-points): 4.0 min on 16 vCPUs (AMD EPYC).", "Together these used 10 vCPU-hours."]}}